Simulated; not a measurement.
{"material": "amorphous Hf₅₉Ti₃₁Si₁₀ oxide", "nominal_atomic_percent": {"Hf": 19.67, "O": 66.67, "Si": 3.33, "Ti": 10.33}, "how_its_cells_were_made": "The learned potential PET-MAD-S 1.6 cooled 6 melts of about 100 atoms (starting temperature 3900 to 4300 K) at 86 to 94 K/ps, with its pressure corrected to DFT's, to 45% of their starting temperature, and then to 300 K in a few ps. VASP, in r²SCAN+rVV10 without spin, then relaxed each glass's atoms and volume at 0 K. Springs kept the hot anions from pairing. So fast a quench leaves more disorder than a real glass has, and the composition may really crystallise or unmix.", "cell": "Number 5 of 6. One cell's values scatter about the glass's.", "atoms_in_the_cell": {"Hf": 19, "O": 66, "Si": 4, "Ti": 10}, "structure": {"method": "A learned potential's quench, last relaxed in r²SCAN+rVV10 by our DFT code.", "cubic_cell_side_angstrom": 10.512, "positions_angstrom": {"Hf": [[4.91, 5.15, 0.43], [6.91, 5.07, 3.5], [1.59, 1.65, 7.56], [8.32, 7.55, 7.66], [4.49, 2.91, 3.07], [2.24, 7.09, 0.71], [7.96, 6.11, 0.22], [10.39, 4.69, 6.32], [8.21, 3.25, 8.76], [10.09, 5.03, 2.54], [7.2, 2.11, 5.94], [6.25, 10.38, 2.34], [1.36, 7.48, 3.91], [1.2, 7.56, 7.7], [5.11, 2.0, 8.77], [8.38, 7.78, 4.27], [6.56, 5.13, 6.72], [4.97, 8.62, 7.6], [1.83, 10.34, 1.98]], "O": [[10.3, 10.3, 1.81], [3.38, 7.14, 4.43], [8.45, 7.86, 9.89], [10.42, 1.5, 8.81], [8.8, 10.36, 9.85], [8.28, 1.22, 4.57], [8.29, 6.22, 2.22], [2.07, 10.46, 8.54], [10.12, 4.27, 8.48], [10.14, 9.24, 4.22], [6.39, 3.65, 4.92], [2.96, 3.44, 4.41], [6.97, 9.15, 8.43], [7.79, 9.46, 3.25], [0.19, 0.44, 6.54], [8.09, 1.28, 7.59], [4.71, 3.92, 9.41], [3.97, 6.71, 1.66], [7.79, 5.89, 5.23], [4.64, 10.27, 8.87], [3.15, 2.85, 7.86], [10.04, 6.65, 3.91], [0.85, 6.61, 9.66], [8.14, 8.58, 6.0], [9.87, 5.1, 0.43], [0.98, 2.98, 6.13], [5.95, 4.11, 1.96], [5.33, 1.32, 6.72], [5.81, 1.75, 1.9], [8.3, 3.75, 2.55], [2.94, 1.6, 2.4], [7.23, 4.26, 10.38], [10.0, 6.58, 6.94], [0.55, 1.11, 3.93], [2.76, 0.76, 5.92], [1.68, 3.99, 10.03], [1.35, 8.38, 5.86], [8.55, 3.66, 6.59], [1.4, 8.34, 2.03], [6.41, 7.16, 3.58], [5.01, 1.11, 4.23], [6.4, 3.32, 7.68], [6.13, 6.68, 0.25], [4.35, 5.09, 6.7], [1.37, 5.96, 2.12], [4.73, 9.47, 5.86], [6.72, 1.93, 9.88], [4.76, 5.14, 3.82], [6.6, 9.54, 0.61], [2.84, 9.43, 0.34], [10.2, 4.0, 4.34], [1.56, 5.62, 5.04], [3.4, 5.96, 9.79], [3.55, 1.51, 10.2], [3.18, 7.92, 7.96], [0.89, 3.33, 2.26], [10.05, 8.83, 8.06], [1.15, 1.24, 0.52], [2.31, 9.62, 3.84], [3.56, 3.89, 1.51], [6.16, 7.05, 7.16], [9.06, 2.66, 0.12], [4.72, 9.21, 2.7], [1.74, 5.43, 7.56], [8.27, 1.08, 1.82], [7.83, 5.58, 8.34]], "Si": [[7.59, 9.27, 9.92], [0.42, 4.97, 9.7], [3.22, 10.49, 9.67], [4.38, 0.52, 5.62]], "Ti": [[7.34, 2.77, 1.21], [3.37, 5.24, 5.07], [9.78, 1.03, 0.42], [4.68, 7.48, 3.16], [3.26, 4.7, 8.33], [1.14, 2.84, 4.17], [1.18, 10.11, 5.17], [2.18, 2.77, 0.99], [9.52, 0.16, 7.94], [9.24, 0.23, 3.38]]}}, "density": {"method": "The volume that VASP's r²SCAN+rVV10 gave after the learned potential's quench.", "known_error": "It was 4% from the measured density (root mean square) in 45 oxide glasses and dense films.", "g_per_cm3": 7.2}, "thermal_conductivity": {"method": "Calculated by the harmonic theory of Allen and Feldman, in r²SCAN+rVV10 without spin, by our plane-wave PAW DFT code. That relaxed the cell's atoms again at its volume, to 0.003 eV/Å, and found its force constants by perturbation theory, at 500 eV and Γ. They were interpolated to 4×4×4 wavevectors, with the long-ranged forces of the Born charges. A mode's diffusivity sums its couplings to the others by the heat flux, and we gave that sum's delta function a Gaussian's standard deviation of 1.2 meV, which is four spacings of the lower half of the modes. The modes have Bose–Einstein statistics, and the structure is frozen at every temperature. Anharmonicity, the long free paths of sound waves, any electrons' heat and a film's interfaces are left out.", "known_error": "It usually reads low, and it failed its check on films. For about 55 bulk oxide glasses at room temperature, it gave a median 0.8 of the measured value, and 0.65 to 1.1 for eight in ten. About a quarter of those were measured as diffusivities, which we multiplied by our own heat capacities. For 19 oxide and nitride films the median was 0.8 too, but that range was 0.5 to 1.6, and it predicted the changes between one laboratory's films no better than assuming none. In–Zn and In–Ga–Zn oxides read 0.45 to 0.75, and no oxide of Hf or Zr could be checked. Other temperatures are nearly unchecked, and the cold values can be much lower still, as Si₃N₄'s was at 100 K.", "at_300_k_w_per_m_k": 0.853, "along_x_y_and_z_at_300_k_w_per_m_k": [0.875, 0.826, 0.857], "by_temperature_w_per_m_k": {"100 K": 0.388, "150 K": 0.555, "200 K": 0.684, "250 K": 0.781, "300 K": 0.853, "400 K": 0.945, "500 K": 0.997, "600 K": 1.03}}, "dielectric_response": {"method": "Perturbation theory in r²SCAN+rVV10 by our DFT code, on a shifted 2×2×2 mesh, with the ions' part from the harmonic modes at Γ. One soft mode can dominate that part in a cell.", "known_error": "These weren't themselves checked against measurements. In 356 oxide cells both constants were a median 2% above those of a method in VASP, whose static constant erred by about 25% against measured oxides. That one was 1.6 to 1.8 times too high for five of nine films with much La or Zr, and only 0.4 to 0.6 of the four highest measured constants, those of Nb₂O₅, SrTa₂O₆, LaLuO₃ and a bismuth borate.", "electronic_dielectric_constant": 4.55, "static_dielectric_constant": 20.7, "mean_born_charges_e": {"Hf": 5.16, "O": -2.45, "Si": 3.71, "Ti": 4.92}}, "run_times": ["r²SCAN+rVV10 relaxation, perturbation theory with a field and Allen–Feldman sums in our DFT code (99 atoms): 746 s on 16 vCPUs (AMD EPYC)."]}